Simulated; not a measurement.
{"material": "amorphous Si₅₄Mg₂₆Ti₂₀ oxide", "nominal_atomic_percent": {"Mg": 9.49, "O": 63.5, "Si": 19.71, "Ti": 7.3}, "how_its_cells_were_made": "The learned potential PET-MAD-S 1.6 cooled 6 melts of about 100 atoms (starting temperature 3600 to 4300 K) at 80 to 94 K/ps, with its pressure corrected to DFT's, to 45% of their starting temperature, and then to 300 K in a few ps. VASP, in r²SCAN+rVV10 without spin, then relaxed each glass's atoms and volume at 0 K. Springs kept the hot anions from pairing. So fast a quench leaves more disorder than a real glass has, and the composition may really crystallise or unmix.", "cell": "Number 5 of 6. One cell's values scatter about the glass's.", "atoms_in_the_cell": {"Mg": 9, "O": 61, "Si": 19, "Ti": 7}, "structure": {"method": "A learned potential's quench, last relaxed in r²SCAN+rVV10 by our DFT code.", "cubic_cell_side_angstrom": 10.661, "positions_angstrom": {"Mg": [[5.33, 8.73, 10.01], [3.56, 1.9, 2.43], [2.58, 7.79, 10.29], [5.04, 3.26, 5.07], [6.51, 5.77, 3.1], [3.52, 10.01, 7.94], [10.57, 9.37, 8.95], [0.02, 5.73, 9.55], [10.12, 2.46, 10.14]], "O": [[7.39, 1.43, 1.23], [4.42, 7.07, 10.28], [8.48, 5.83, 5.92], [3.01, 1.22, 8.59], [8.55, 5.47, 9.31], [2.82, 5.81, 6.72], [7.44, 9.84, 2.7], [10.45, 9.58, 6.84], [3.4, 4.79, 0.56], [6.73, 4.56, 7.46], [4.5, 0.91, 0.96], [9.61, 2.86, 1.45], [8.94, 9.1, 4.75], [1.77, 10.65, 1.13], [1.12, 7.56, 5.77], [5.14, 8.83, 1.53], [6.12, 5.12, 10.5], [6.1, 6.91, 6.35], [8.02, 5.05, 2.01], [8.45, 1.84, 3.64], [4.0, 2.79, 6.55], [0.64, 3.99, 10.3], [1.76, 8.86, 8.2], [4.68, 0.12, 6.19], [8.26, 7.72, 0.15], [2.44, 2.39, 0.71], [10.65, 8.88, 0.4], [0.21, 0.28, 4.65], [6.5, 10.26, 10.48], [10.32, 6.25, 0.86], [8.83, 0.78, 6.1], [2.06, 3.69, 8.12], [8.97, 3.32, 5.75], [6.85, 9.53, 6.34], [1.57, 1.77, 6.43], [6.6, 0.78, 8.07], [4.96, 8.73, 7.99], [0.35, 5.08, 6.1], [8.3, 2.67, 9.44], [9.39, 8.05, 2.55], [6.64, 1.73, 5.57], [3.99, 3.64, 3.31], [5.81, 2.73, 9.68], [4.22, 4.97, 8.75], [9.81, 0.35, 1.88], [3.89, 8.67, 3.79], [3.48, 9.66, 9.97], [4.64, 6.35, 2.63], [6.31, 4.72, 4.84], [9.94, 4.85, 3.8], [9.92, 7.52, 8.82], [7.1, 7.42, 3.75], [2.24, 5.77, 4.22], [2.7, 0.96, 4.06], [2.66, 7.59, 1.62], [10.54, 0.5, 9.98], [5.15, 0.54, 3.34], [1.49, 4.46, 2.05], [1.88, 6.17, 9.18], [2.25, 9.94, 5.92], [7.26, 7.84, 8.46]], "Si": [[1.62, 6.01, 5.67], [1.94, 3.9, 0.59], [2.72, 5.19, 8.2], [2.77, 2.39, 7.44], [4.06, 7.88, 2.33], [8.43, 7.11, 9.28], [9.59, 4.79, 5.37], [9.64, 7.7, 1.03], [6.89, 5.51, 6.13], [0.22, 10.49, 0.78], [8.77, 1.6, 2.07], [8.12, 8.56, 3.45], [9.7, 10.22, 5.53], [6.25, 0.39, 6.58], [1.63, 0.7, 5.25], [6.27, 8.25, 7.22], [8.23, 2.0, 5.22], [1.27, 8.84, 6.69], [4.58, 5.5, 10.24]], "Ti": [[4.11, 10.33, 4.43], [3.12, 5.14, 2.79], [3.08, 0.65, 10.56], [6.91, 1.4, 9.8], [9.68, 4.74, 2.0], [6.1, 10.46, 1.63], [7.06, 4.16, 9.21]]}}, "density": {"method": "The volume that VASP's r²SCAN+rVV10 gave after the learned potential's quench.", "known_error": "It was 4% from the measured density (root mean square) in 45 oxide glasses and dense films.", "g_per_cm3": 2.83}, "thermal_conductivity": {"method": "Calculated by the harmonic theory of Allen and Feldman, in r²SCAN+rVV10 without spin, by our plane-wave PAW DFT code. That relaxed the cell's atoms again at its volume, to 0.003 eV/Å, and found its force constants by perturbation theory, at 500 eV and Γ. They were interpolated to 4×4×4 wavevectors, with the long-ranged forces of the Born charges. A mode's diffusivity sums its couplings to the others by the heat flux, and we gave that sum's delta function a Gaussian's standard deviation of 1.4 meV, which is four spacings of the lower half of the modes. The modes have Bose–Einstein statistics, and the structure is frozen at every temperature. Anharmonicity, the long free paths of sound waves, any electrons' heat and a film's interfaces are left out.", "known_error": "It usually reads low, and it failed its check on films. For about 55 bulk oxide glasses at room temperature, it gave a median 0.8 of the measured value, and 0.65 to 1.1 for eight in ten. About a quarter of those were measured as diffusivities, which we multiplied by our own heat capacities. For 19 oxide and nitride films the median was 0.8 too, but that range was 0.5 to 1.6, and it predicted the changes between one laboratory's films no better than assuming none. In–Zn and In–Ga–Zn oxides read 0.45 to 0.75, and no oxide of Hf or Zr could be checked. Other temperatures are nearly unchecked, and the cold values can be much lower still, as Si₃N₄'s was at 100 K.", "cautions": ["Some of these results are doubtful; see the notes after them."], "at_300_k_w_per_m_k": 0.998, "along_x_y_and_z_at_300_k_w_per_m_k": [0.848, 1.21, 0.932], "by_temperature_w_per_m_k": {"100 K": 0.485, "150 K": 0.69, "200 K": 0.829, "250 K": 0.927, "300 K": 0.998, "400 K": 1.09, "500 K": 1.15, "600 K": 1.18}, "notes_on_the_results": {"cautions": ["In this cell, some interpolated modes away from Γ are imaginary, and are left out."]}}, "dielectric_response": {"method": "Perturbation theory in r²SCAN+rVV10 by our DFT code, on a shifted 2×2×2 mesh, with the ions' part from the harmonic modes at Γ. One soft mode can dominate that part in a cell.", "known_error": "These weren't themselves checked against measurements. In 356 oxide cells both constants were a median 2% above those of a method in VASP, whose static constant erred by about 25% against measured oxides. That one was 1.6 to 1.8 times too high for five of nine films with much La or Zr, and only 0.4 to 0.6 of the four highest measured constants, those of Nb₂O₅, SrTa₂O₆, LaLuO₃ and a bismuth borate.", "electronic_dielectric_constant": 2.87, "static_dielectric_constant": 7.7, "mean_born_charges_e": {"Mg": 2.1, "O": -1.83, "Si": 3.38, "Ti": 4.06}}, "run_times": ["r²SCAN+rVV10 relaxation, perturbation theory with a field and Allen–Feldman sums in our DFT code (96 atoms): 415 s on 16 vCPUs (AMD EPYC)."]}